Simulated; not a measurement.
{"fragment": "CH3N(CH3)CH2CN(CH3)CH3", "formula": "C6H14N2", "face": "Ni(111)", "about": "Part of a network of reactions for the thermal atomic layer deposition of Ni on itself. The slab was cut from the crystal at rev-vdW-DF2's lattice (a = 3.497 Å), and is 6.1 Å thick, with its lowest 50% of atoms held. It's a magnet in rev-vdW-DF2, with up to 0.7 μB on an atom, and the learned potentials that proposed its structures take no spin. In rev-vdW-DF2's tests of this slab with Cl, CO and an adatom, a finer k-mesh than the energies' moved an energy of adsorption by up to 0.01 eV (0.8%), a wider cell (where the site was the same) by 0.007 eV (0.4%), and more held layers by 0.01 eV (0.6%), where the percentages are of those energies' mean size. r²SCAN+rVV10 makes the clean slab a stronger magnet than rev-vdW-DF2 does (0.81 μB an atom against 0.65), and can stand apart on it: counted from CH₄ and H₂, it puts a C atom 0.48 eV higher, against at most 0.13 on the pure metals without spin.", "method": "Plane-wave PAW DFT. rev-vdW-DF2 made the structures and vibrations, from starts that learned potentials proposed, and r²SCAN+rVV10, optB88-vdW and RPBE are single points on those structures. optB88-vdW is close kin to rev-vdW-DF2, so their agreement shows little, and RPBE has no dispersion, so it binds large fragments too weakly. A star marks what is adsorbed. Each fragment is alone in its cell on a clean face, where a film that grows is crowded and rough. Energies are electronic, with no zero-point energy unless they say so. The slab is Ni64, with its lowest 32 atoms held, in a cell of 0.85 nm² by 22.5 Å, with a dipole correction. Its k-mesh is 2×2 shifted for structures and 3×3 shifted for energies, which are extrapolated from a Gaussian smearing of 0.2 eV. Each energy had a search for lower electronic states. rev-vdW-DF2's also tested for a magnet, and the other methods have spin only where it found one. Free molecules and solids were relaxed in rev-vdW-DF2 too, in cells and meshes of their own, and each method has one cutoff for them and the slab. Atoms count as bonded within 1.22 times the sum of their covalent radii plus 0.1 Å, and hollows of different stacking aren't told apart. Wavenumbers are with the slab held still, so by the reduced mass the stretch of a bond to one of its atoms is too low, by up to about half where that atom is much the lighter.", "search": "The learned potential PET-MAD relaxed 112 starts, which were made by docking it at random sites. It then tried 96 changes to the lowest. Another learned potential relaxed 144 more starts. DFT relaxed 2 of the proposed structures.", "known_errors": ["Against 9 binding energies of H, O and small molecules on Ru, Rh and Ir, derived from measurements, the mean absolute error was 0.33 eV (29% of the mean size) in rev-vdW-DF2, 0.49 (43%) in r²SCAN+rVV10, 0.33 (29%) in optB88-vdW and 0.29 (25%) in RPBE. In rev-vdW-DF2, all of them were too strong. RPBE's error is mostly that of NH₃ and two alkanes, which it binds too weakly or not at all. In rev-vdW-DF2, 7 differences between them of over 0.2 eV (0.61 on average) were 25% off, and 100% had the right sign. So rev-vdW-DF2 missed our pass mark (0.2 eV and 25%, with differences under 50% off and 85% right in sign). Trends between faces are barely tested. No measured case had a halogen, a precursor or a large ligand, or was on Mo or a compound.", "A random 75 early fragments were searched again, about three times as hard and from another seed. In rev-vdW-DF2 that found a state over 0.1 eV lower (3% of a mean formation energy) in 6 of them, by at most 0.8 eV. The larger ones among them had had about 50 to 65 starts on PET-MAD, where later ones have 112."], "formation_energy_eV": {"reaction": "6 CH4(g) + 2 NH3(g) → CH3N(CH3)CH2CN(CH3)CH3* + 8 H2(g)", "rev-vdW-DF2": 4.78, "r²SCAN+rVV10": 5.27, "optB88-vdW": 4.67, "RPBE": 8.24, "range": "3.57 eV, 62% of their mean size (0.60 eV without RPBE)", "signs": "agree"}, "in_rev-vdW-DF2": {"bonded": "N to 1 Ni (×2); C to 2 Ni", "bonds_to_the_slab_Å": {"N5–Ni(s)": [2.01], "C10–Ni(s)": [1.91, 1.93], "N14–Ni(s)": [2.11]}, "own_bonds_Å": {"C1–N5": 1.48, "N5–C6": 1.48, "N5–C10": 1.49, "C10–C11": 1.52, "C11–N14": 1.49, "N14–C15": 1.48, "N14–C19": 1.48}, "bader_charge_e": -0.25, "bader_charges_e": {"C1": 0.28, "N5": -0.93, "C6": 0.29, "C10": -0.02, "C11": 0.3, "N14": -0.91, "C15": 0.29, "C19": 0.28}, "work_function_eV": {"clean": 5.33, "with_it": 3.43}, "d_band_centre_of_the_bonded_atoms_when_clean_eV": -1.46, "moment_of_the_cell_μB": {"clean": 41.45, "with_it": 40.08}, "largest_move_of_a_slab_atom_Å": 0.2, "wavenumbers_cm-1": "72 96 105 116 174 187 200 215 247 265 272 292 297 308 368 421 445 466 506 534 579 791 840 896 938 971 985 994 1022 1068 1076 1110 1122 1139 1152 1196 1218 1254 1309 1364 1372 1390 1394 1406 1407 1414 1417 1426 1428 1433 1436 1438 2828 2862 2871 2874 2882 2931 2948 2955 2955 2968 2998 3001 3002 3004", "poses_and_their_eV_above_it_on_the_structures_mesh": [["N to 1 Ni (×2); C to 2 Ni", 0.0], ["N to 1 Ni (×2); C to 2 Ni", 0.37]], "structure_Å": "C1 0.00 0.00 2.86; H2 -0.95 0.54 2.94; H3 -0.18 -0.96 2.34; H4 0.40 -0.19 3.87; N5 0.94 0.82 2.06; C6 1.26 2.05 2.82; H7 1.68 1.79 3.82; H8 1.99 2.65 2.27; H9 0.34 2.63 2.96; C10 2.13 0.09 1.54; C11 2.83 -0.71 2.64; H12 2.28 -1.65 2.81; H13 2.83 -0.15 3.60; N14 4.23 -1.06 2.30; C15 4.59 -2.35 2.94; H16 3.93 -3.14 2.57; H17 4.49 -2.27 4.04; H18 5.63 -2.60 2.68; C19 5.14 -0.02 2.82; H20 5.08 0.02 3.93; H21 6.17 -0.24 2.52; H22 4.86 0.96 2.41; Ni(s) 0.47 1.06 0.12; Ni(s) 1.75 -1.09 0.07; Ni(s) 3.00 1.01 0.12; Ni(s) 4.29 -1.15 0.19"}, "run_times": ["a search for a fragment's poses with the learned potential PET-MAD (86 atoms): 617 s on 16 vCPUs (AMD EPYC).", "relaxations with a learned potential, and not DFT (86 atoms): 25 s on one shared H100.", "rev-vdW-DF2 relaxation of a slab, 3 runs (64 to 86 atoms): 78 to 639 s each on 16 vCPUs (AMD EPYC, Intel Xeon).", "rev-vdW-DF2 single point on a slab, with a search for lower electronic states, 3 runs (64 to 86 atoms): 145 to 528 s each on 16 vCPUs (AMD EPYC, Intel Xeon).", "r²SCAN+rVV10 single point on a slab, with a search for lower electronic states, 2 runs (64 to 86 atoms): 550 to 590 s each on 16 vCPUs (AMD EPYC, Intel Xeon).", "optB88-vdW single point on a slab, with a search for lower electronic states, 2 runs (64 to 86 atoms): 158 to 271 s each on 16 vCPUs (AMD EPYC, Intel Xeon).", "RPBE single point on a slab, with a search for lower electronic states, 2 runs (64 to 86 atoms): 174 to 316 s each on 16 vCPUs (AMD EPYC, Intel Xeon).", "rev-vdW-DF2 force constants of an adsorbate by finite differences in the DFT code, 4 runs (86 atoms): 1,436 to 2,818 s each on 16 vCPUs (Intel Xeon)."]}